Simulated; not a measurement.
{"formula": "CaFe4(PO4)4", "space_group": "P1", "property": "refractive index and optical absorption", "method": {"name": "r²SCAN+U by independent particles, moved to HSE06's gap, without excitons, local fields, phonons or spin–orbit coupling", "program": "dft", "known_error": "We have no test on magnets, and in our tests on 54 other crystals with direct gaps over 1.2 eV, it missed the refractive index measured below the gap by 3% on average."}, "notes": ["In a magnet one shift for all transitions is crude, and those within an ion's own shell, which colour many such crystals, are missing.", "The onsets share the error of HSE06's gap. In our tests on 44 magnetic insulators of 3d metals, HSE06 missed the measured gap, mostly an edge of absorption, by 0.7 eV on average, and was usually too wide.", "Coordinates of k are in the reciprocal axes of the conventional cell.", "The remaining notes are on the crystal's structure and ground state.", "In our tests on oxides, the gap in r²SCAN with a U missed measured ones by 0.5 eV on average, and was about as often too wide as too narrow.", "r²SCAN+U can choose the wrong magnetic order, or give one to a crystal that really has none."], "caution": "The crystal's structure or ground state is in some doubt; see the notes after the results.", "values": {"refractive_index_at_long_wavelengths": 1.65, "electronic_permittivity": 2.71, "refractive_index_at_589_nm": 1.67, "refractive_index_at_589_nm_by_polarisation": {"at 40° from a": 1.65, "at 39° from b": 1.68, "at 44° from c": 1.69}, "birefringence_at_long_wavelengths": 0.023, "birefringence_at_589_nm": 0.042, "abbe_number": null, "onset_of_direct_absorption_at_1_per_μm_eV": 2.06, "onset_above_band_gap_eV": 0.22, "onset_of_direct_absorption_at_10_per_μm_eV": 4.13, "direct_absorption_at_589_nm_per_μm": 1.6, "efficiency_of_an_ideal_solar_cell_0.5_μm_thick_by_direct_absorption_percent": 10.4}, "structure": {"cell": {"a": 5.371, "b": 8.455, "c": 8.719, "alpha": 93.58, "beta": 93.69, "gamma": 102.97}, "sites": [["Ca", "1a", -0.0054, -0.0029, -0.0012], ["Fe", "1a", 0.2915, 0.6819, 0.0133], ["Fe", "1a", 0.3842, 0.2408, 0.4971], ["Fe", "1a", 0.7477, 0.7901, 0.5145], ["Fe", "1a", 0.7084, 0.3201, 0.0139], ["P", "1a", 0.1943, 0.3231, 0.1717], ["P", "1a", 0.2482, 0.852, 0.3388], ["P", "1a", 0.7403, 0.6687, 0.8386], ["P", "1a", 0.884, 0.1785, 0.6746], ["O", "1a", 0.0284, 0.7482, 0.8577], ["O", "1a", 0.1674, 0.2538, 0.6548], ["O", "1a", 0.1601, 0.4764, 0.0969], ["O", "1a", 0.1737, 0.8458, 0.1658], ["O", "1a", 0.3004, 0.0281, 0.4086], ["O", "1a", 0.325, 0.3682, 0.3361], ["O", "1a", 0.3512, 0.2256, 0.0761], ["O", "1a", 0.4889, 0.7829, 0.3579], ["O", "1a", 0.6107, 0.7915, 0.9272], ["O", "1a", 0.6435, 0.6485, 0.6661], ["O", "1a", 0.7182, 0.2749, 0.5876], ["O", "1a", 0.6636, 0.5065, 0.9074], ["O", "1a", 0.8209, 0.9992, 0.6102], ["O", "1a", 0.8423, 0.1802, 0.846], ["O", "1a", 0.922, 0.2115, 0.1684], ["O", "1a", 1.0317, 0.7477, 0.4204]], "relaxed_in": "r²SCAN+U (U = 2.5 eV on Fe)", "starting_structure": "a calculated one from the Alexandria database"}, "ground_state": {"method": "r²SCAN+U", "program": "dft", "energy_above_hull_meV_per_atom": 74, "magnetic_order": "ferrimagnetic"}, "notes_on_the_results": {"notes": ["Every transition is moved up by 0.62 eV, which makes the least direct gap 1.85 eV, as in HSE06. That is also its band gap, to within 0.02 eV.", "The transition across r²SCAN+U's least direct gap, at the zone-boundary point k = (0.5, −0.5, 0), is forbidden or nearly so: its Kane energy 2|p|²/m is under 0.01 eV. No transition at that point up to 3.0 eV higher has a mean Kane energy of 1 eV.", "Some polarisation reaches 1 per μm at 1.85 eV, and each has done so by 3.65 eV. But they don't all reach it at once until 3.91 eV.", "Up to 9 eV, the mean ε₂, smoothed, has peaks of 1.5 at 4.7 eV, 0.89 at 6.4 eV and 0.86 at 7.2 eV.", "Light of 589 nm lies above the direct gap, so the index there is the real part of a complex one, which we haven't tested and which can change fast with the wavelength. The mean index doesn't rise from 656 nm to 486, where it is 1.69 and 1.65, so it has no Abbe number.", "Sunlight (AM1.5G) offers 18.5 mA/cm² above the band gap of 1.84 eV, of which a film 500 nm thick on a mirror, with no reflection at its front, absorbs 7.4. With only the radiative loss of a perfect absorber with that gap, a film's efficiency would be 10.4%.", "The remaining notes are on the crystal's structure and ground state.", "The crystal's relaxation moved far from the starting structure.", "Its opposed Fe moments are equal, as in an antiferromagnet, and it counts as ferrimagnetic only because no symmetry relates their sites."]}, "run_times": {"this_property": ["HSE06 single point with band energies (25 atoms, 20 k-points, bands at 6 k-points, spin-polarised): 2.1 min on 16 vCPUs (AMD EPYC).", "r²SCAN+U single point with independent-particle optics, 2 runs (25 atoms, 112 k-points, spin-polarised): 5.6 min (1 k-point for the optics, 58 empty bands) and 25 min (105 empty bands) on 16 vCPUs (AMD EPYC).", "Together these used 8.7 vCPU-hours."]}}